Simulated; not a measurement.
{"molecule": "Ir(C5Me5)(CO)", "what": "How carbonyl(pentamethylcyclopentadienyl)iridium ionises, takes up an electron and breaks into ions, in the gas", "formula": "C11H15IrO", "ligands": {"C5Me5": "pentamethylcyclopentadienyl", "CO": "carbonyl"}, "about": "Each species is calculated as one molecule in vacuum, in its lowest form found. Molecules are chosen to fill series, and some have never been made.", "series": ["The ions of Ir(CO)X, in the gas", "The ions of Ir(C5Me5)L (L neutral), in the gas", "The ions of Ir(C5Me5)(CO)ₙ, in the gas", "Ions by the loss of X from Ir(CO)X, in the gas", "Ions by the loss of C5Me5 from Ir(C5Me5)L (L neutral), in the gas", "Ions by the loss of C5Me5 from Ir(C5Me5)(CO)ₙ, in the gas", "Ions by the loss of CO from Ir(CO)X, in the gas", "Ions by the loss of L from Ir(C5Me5)L (L neutral), in the gas"], "method": {"program": "PySCF 2.15.1, with density fitting. Our own code converges most of its orbitals, by direct minimisation, moves the atoms, and does some of its sums in a faster order.", "structures": "Relaxed in ωB97X-D3(BJ) and def2-TZVP (def2-SVP on C and H past 12 atoms), with core potentials beyond Kr, and with diffuse s and p functions for an anion. Differences of its forces gave the harmonic vibrations. Hirshfeld's charges and spins rest on spherical, spin-restricted Hartree–Fock atoms in their ground configurations, with fractional fillings.", "search": "A neutral's shapes, conformers and spins were searched with the learned potential OrbMol-v2, and then with DFT. Each ion was relaxed in its likely spins, first in def2-SVP, from the neutral's structure, from forms that the potential proposed and, with up to 8 atoms, from stretched and bent ones. It's the lowest form that any start reached, even if its bonds changed. Other isomers weren't searched for, and may lie lower.", "energies": "Differences of single points on those structures, with all electrons and scalar relativity (X2C), in x2c-TZVPPall with diffuse s, p and d functions (on H, x2c-TZVPall with a diffuse s). Each electronic state is the lowest found in ωB97X-D3(BJ), and the other methods start from it. Open shells are unrestricted, and so is a singlet where that was found to lower it. The main method is ωB97M-V, whose VV10 term is added after convergence, and B2GP-PLYP is a double hybrid. Each species has the spin that is lowest in ωB97M-V, unless all three other functionals put another lower. PBE0, and r²SCAN more so, tend to spread a hole or an extra electron too widely, which makes such ions too stable. An anion counts only if it holds its electron, in ωB97M-V and at its own structure, since the energy of one that doesn't depends on the basis.", "shared_terms": "Every method's value includes the same spin–orbit shift, from two-component X2C with Boettger's screening, in a split-valence basis, with 30% exact and 70% non-collinear Slater exchange, whose spin part is scaled where a transition metal's spin would otherwise change. In tests that scaling itself lowered a state by up to 0.14 eV (2% of an ionisation energy), and which states had it isn't recorded. The shift can also miss much of a degenerate level's lowering, which matters most in small radicals of heavy metals. Adiabatic values and thresholds are for 0 K, with the same unscaled zero-point energies. Vertical ones have none. An affinity is positive where the anion lies below the neutral.", "neutrals_whose_search_was_refined_in_PBE0-D3(BJ)_in_dft": ["Ir(C5Me5)(CO)", "C5Me5", "Ir(C5Me5)", "CO"]}, "checks_against_measurements": ["On 24 measured vertical ionisation energies of transition metals' compounds (d⁰ and d¹⁰ halides and oxides, metallocenes and two carbonyls), ωB97M-V is off by a mean of 0.22 eV (2.3%), which passes the limit of 5% that was set beforehand, as do its trends. It had no case like this one, so this counts as unchecked.", "On 23 measured adiabatic ionisation energies of transition metals' compounds (small oxides, carbonyls, Cp compounds and three monofluorides), ωB97M-V is off by a mean of 0.22 eV (2.9%), which passes the limit of 5% that was set beforehand, as do its trends. It had no case like this one, so this counts as unchecked.", "On 36 measured adiabatic electron affinities of transition metals' compounds (mostly oxides and carbonyls, with only two halides), ωB97M-V is off by a mean of 0.20 eV (9.8%), which passes the limit of 12% that was set beforehand, as do its trends. It had no case like this one, so this counts as unchecked.", "On 14 measured vertical detachment energies (two thirds of them of metal halides' closed-shell anions), ωB97M-V is off by a mean of 0.13 eV (2.7%), but that is too few to judge. It gave no value for 1 more. Its mean signed error is -2.0%, and its largest is 0.22 eV. Its differences between related molecules are 17% off, and 5 of the 5 that are clearly not zero have the right sign. The other methods' mean errors are PBE0-D3(BJ) 11.1% on 14, r²SCAN-D4 15.0% on 14, B2GP-PLYP-D3(BJ) 5.4% on 14, CCSD(T) 1.2% on 14.", "On 16 measured thresholds of dissociative ionisation (of halomethanes, three hydrides and three carbonyls), ωB97M-V is off by a mean of 0.25 eV (2.1%), which passes the limit of 3% that was set beforehand, as do its trends. It had no case like this one, so this counts as unchecked.", "Vertical affinities and the other thresholds have no check of their own."], "check_of_the_search": "120 of these molecules, of up to 25 atoms, were drawn at random and calculated again from other starts, with twice the search. Of 63 main-group ones, 59 kept their ionisation energies and adiabatic affinity within 0.05 eV (about 0.5% of an ionisation energy), and in 1 a value changed by over 0.2 eV or only one search found the ion. Of 57 with a transition metal, 54 kept their ionisation energies and adiabatic affinity within 0.05 eV (about 0.5% of an ionisation energy), and in none a value changed by over 0.2 eV or only one search found the ion.", "check_in_a_second_code": "Psi4 1.11 repeated ωB97M-V's single points for 56 small molecules drawn at random, from its own first guess and with no search for the electronic state. Of 99 adiabatic ionisation energies and affinities, 88 agree within 0.02 eV (about 0.2% of an ionisation energy, or 1% of an affinity), and 9 differ by over 0.1 eV. In 8 of those Psi4's total energies are the higher, as they would be if it stopped in a higher state. The median difference is 0.3 meV. ", "doubts": ["Some of these results are doubtful; see the notes after them."], "ionisation": {"vertical_ionisation_energy": {"eV": {"ωB97M-V": 6.33, "PBE0-D3(BJ)": 6.3, "r²SCAN-D4": 6.34, "B2GP-PLYP-D3(BJ)": 6.24}, "agreement": "They agree on its sign, and span 0.10 eV (2% of ωB97M-V's).", "of_which_eV": {"spin–orbit": -0.05}}, "adiabatic_ionisation_energy": {"eV": {"ωB97M-V": 6.12, "PBE0-D3(BJ)": 6.12, "r²SCAN-D4": 6.21, "B2GP-PLYP-D3(BJ)": 6.08}, "agreement": "They agree on its sign, and span 0.13 eV (2% of ωB97M-V's).", "of_which_eV": {"zero-point": 0.01, "spin–orbit": -0.01}}, "the_ion's_relaxation_from_the_neutral's_structure_in_ωB97M-V_eV": -0.26, "the_orbital_that_is_emptied_in_ωB97M-V": {"percent_on": {"C 2p": 36, "Ir 5d": 28, "Ir 6s": 24, "beyond the free atoms' filled and partly filled shells": 5}, "rms_radius_Å": 2.0, "without_that_electron_it_is_a": "doublet"}}, "attachment": {"vertical_electron_affinity": {"eV": {"ωB97M-V": 1.04, "PBE0-D3(BJ)": 1.01, "r²SCAN-D4": 1.0, "B2GP-PLYP-D3(BJ)": 1.25}, "agreement": "They agree on its sign, and span 0.25 eV (24% of ωB97M-V's).", "of_which_eV": {"spin–orbit": 0.0}}, "adiabatic_electron_affinity": {"eV": {"ωB97M-V": 1.29, "PBE0-D3(BJ)": 1.29, "r²SCAN-D4": 1.33, "B2GP-PLYP-D3(BJ)": 1.52}, "agreement": "They agree on its sign, and span 0.23 eV (18% of ωB97M-V's).", "of_which_eV": {"zero-point": 0.06, "spin–orbit": -0.02}}, "anion's_vertical_detachment_energy": {"eV": {"ωB97M-V": 1.51, "PBE0-D3(BJ)": 1.46, "r²SCAN-D4": 1.44, "B2GP-PLYP-D3(BJ)": 1.69}, "agreement": "They agree on its sign, and span 0.25 eV (17% of ωB97M-V's).", "of_which_eV": {"spin–orbit": -0.03}}, "the_ion's_relaxation_from_the_neutral's_structure_in_ωB97M-V_eV": -0.21, "the_extra_electron's_orbital_in_the_relaxed_anion_in_ωB97M-V": {"percent_on": {"Ir 5d": 45, "C 2p": 40, "O 2p": 8}, "rms_radius_Å": 2.0, "without_that_electron_it_is_a": "triplet"}}, "breaking": {"a_threshold_is": "The least energy that an electron has to bring, for two parts at rest in their lowest forms. An ion can appear later than that, since no barrier or rate of breaking is calculated, and attachment happens only at the molecule's resonances, which aren't calculated either. A negative threshold means that the step gives out energy. To break a bond into neutrals or an ion pair, an electron usually has to excite the molecule first, which can take several eV more than the energy given. Only the breaks that are listed were calculated, and another, such as one within a ligand or the loss of H2 or HX, may need less.", "breaks": [{"parts": [{"species": "Ir(CO)", "name": "carbonyliridium", "spins": {"Ir(CO)": "doublet", "Ir(CO)⁺": "triplet", "Ir(CO)⁻": "singlet"}, "in_ωB97M-V_eV": {"adiabatic ionisation energy": 8.41, "adiabatic electron affinity": 0.89}}, {"species": "C5Me5", "name": "pentamethylcyclopentadienyl radical", "spins": {"C5Me5": "doublet", "C5Me5⁺": "triplet", "C5Me5⁻": "singlet"}, "in_ωB97M-V_eV": {"adiabatic ionisation energy": 6.84, "adiabatic electron affinity": 1.26}}], "thresholds": [{"bond dissociation energy at 0 K": "Ir(C5Me5)(CO) → Ir(CO) + C5Me5", "eV": {"ωB97M-V": 3.27, "PBE0-D3(BJ)": 3.3, "r²SCAN-D4": 3.32, "B2GP-PLYP-D3(BJ)": 3.52}, "agreement": "They agree on its sign, and span 0.25 eV (8% of ωB97M-V's).", "of_which_eV": {"zero-point": -0.12, "spin–orbit": -0.13}}, {"dissociative ionisation": "e⁻ + Ir(C5Me5)(CO) → Ir(CO)⁺ + C5Me5 + 2 e⁻", "eV": {"ωB97M-V": 11.68, "PBE0-D3(BJ)": 11.87, "r²SCAN-D4": 12.05, "B2GP-PLYP-D3(BJ)": 12.28}, "agreement": "They agree on its sign, and span 0.60 eV (5% of ωB97M-V's).", "of_which_eV": {"zero-point": -0.13, "spin–orbit": -0.16}, "dissociation_energy_of_Ir(C5Me5)(CO)⁺_into_these_in_ωB97M-V_eV": 5.56}, {"dissociative ionisation": "e⁻ + Ir(C5Me5)(CO) → Ir(CO) + C5Me5⁺ + 2 e⁻", "eV": {"ωB97M-V": 10.11, "PBE0-D3(BJ)": 10.0, "r²SCAN-D4": 9.93, "B2GP-PLYP-D3(BJ)": 10.24}, "agreement": "They agree on its sign, and span 0.31 eV (3% of ωB97M-V's).", "of_which_eV": {"zero-point": -0.1, "spin–orbit": -0.13}, "dissociation_energy_of_Ir(C5Me5)(CO)⁺_into_these_in_ωB97M-V_eV": 3.99}, {"dissociative attachment": "e⁻ + Ir(C5Me5)(CO) → Ir(CO)⁻ + C5Me5", "eV": {"ωB97M-V": 2.38, "PBE0-D3(BJ)": 2.11, "r²SCAN-D4": 2.05, "B2GP-PLYP-D3(BJ)": 2.04}, "agreement": "They agree on its sign, and span 0.34 eV (14% of ωB97M-V's).", "of_which_eV": {"zero-point": -0.13, "spin–orbit": 0.22}, "dissociation_energy_of_Ir(C5Me5)(CO)⁻_into_these_in_ωB97M-V_eV": 3.67}, {"dissociative attachment": "e⁻ + Ir(C5Me5)(CO) → Ir(CO) + C5Me5⁻", "eV": {"ωB97M-V": 2.01, "PBE0-D3(BJ)": 2.1, "r²SCAN-D4": 2.16, "B2GP-PLYP-D3(BJ)": 2.21}, "agreement": "They agree on its sign, and span 0.20 eV (10% of ωB97M-V's).", "of_which_eV": {"zero-point": -0.17, "spin–orbit": -0.13}, "dissociation_energy_of_Ir(C5Me5)(CO)⁻_into_these_in_ωB97M-V_eV": 3.3}, {"ion pair": "e⁻ + Ir(C5Me5)(CO) → Ir(CO)⁻ + C5Me5⁺ + e⁻", "eV": {"ωB97M-V": 9.22, "PBE0-D3(BJ)": 8.81, "r²SCAN-D4": 8.65, "B2GP-PLYP-D3(BJ)": 8.75}, "agreement": "They agree on its sign, and span 0.57 eV (6% of ωB97M-V's).", "of_which_eV": {"zero-point": -0.11, "spin–orbit": 0.22}}]}, {"parts": [{"species": "Ir(C5Me5)", "name": "(pentamethylcyclopentadienyl)iridium", "spins": {"Ir(C5Me5)": "triplet", "Ir(C5Me5)⁺": "doublet", "Ir(C5Me5)⁻": "quartet"}, "in_ωB97M-V_eV": {"adiabatic ionisation energy": 5.66, "adiabatic electron affinity": 0.89}}, {"species": "CO", "name": "carbon monoxide", "spins": {"CO": "singlet", "CO⁺": "doublet"}, "in_ωB97M-V_eV": {"adiabatic ionisation energy": 14.21}, "notes": ["No form of CO⁻ was found that holds its electron and lies less than 1 eV above CO, in ωB97X-D3(BJ) and without zero-point energy."]}], "thresholds": [{"bond dissociation energy at 0 K": "Ir(C5Me5)(CO) → Ir(C5Me5) + CO", "eV": {"ωB97M-V": 2.78, "PBE0-D3(BJ)": 3.11, "r²SCAN-D4": 3.25, "B2GP-PLYP-D3(BJ)": 3.08}, "agreement": "They agree on its sign, and span 0.47 eV (17% of ωB97M-V's).", "of_which_eV": {"zero-point": -0.13, "spin–orbit": -0.11}}, {"dissociative ionisation": "e⁻ + Ir(C5Me5)(CO) → Ir(C5Me5)⁺ + CO + 2 e⁻", "eV": {"ωB97M-V": 8.44, "PBE0-D3(BJ)": 8.76, "r²SCAN-D4": 8.97, "B2GP-PLYP-D3(BJ)": 8.66}, "agreement": "They agree on its sign, and span 0.53 eV (6% of ωB97M-V's).", "of_which_eV": {"zero-point": -0.09, "spin–orbit": -0.06}, "dissociation_energy_of_Ir(C5Me5)(CO)⁺_into_these_in_ωB97M-V_eV": 2.32}, {"dissociative ionisation": "e⁻ + Ir(C5Me5)(CO) → Ir(C5Me5) + CO⁺ + 2 e⁻", "eV": {"ωB97M-V": 17.0, "PBE0-D3(BJ)": 17.09, "r²SCAN-D4": 17.08, "B2GP-PLYP-D3(BJ)": 17.1}, "agreement": "They agree on its sign, and span 0.10 eV (1% of ωB97M-V's).", "of_which_eV": {"zero-point": -0.12, "spin–orbit": -0.11}, "dissociation_energy_of_Ir(C5Me5)(CO)⁺_into_these_in_ωB97M-V_eV": 10.88}, {"dissociative attachment": "e⁻ + Ir(C5Me5)(CO) → Ir(C5Me5)⁻ + CO", "eV": {"ωB97M-V": 1.89, "PBE0-D3(BJ)": 2.26, "r²SCAN-D4": 2.34, "B2GP-PLYP-D3(BJ)": 2.23}, "agreement": "They agree on its sign, and span 0.45 eV (24% of ωB97M-V's).", "of_which_eV": {"zero-point": -0.16, "spin–orbit": 0.0}, "dissociation_energy_of_Ir(C5Me5)(CO)⁻_into_these_in_ωB97M-V_eV": 3.18}, {"ion pair": "e⁻ + Ir(C5Me5)(CO) → Ir(C5Me5)⁻ + CO⁺ + e⁻", "eV": {"ωB97M-V": 16.1, "PBE0-D3(BJ)": 16.24, "r²SCAN-D4": 16.17, "B2GP-PLYP-D3(BJ)": 16.26}, "agreement": "They agree on its sign, and span 0.16 eV (1% of ωB97M-V's).", "of_which_eV": {"zero-point": -0.15, "spin–orbit": 0.0}}]}], "notes": ["In ωB97M-V the lowest dissociative ionisation here is e⁻ + Ir(C5Me5)(CO) → Ir(C5Me5)⁺ + CO + 2 e⁻, at 8.44 eV. It's the lowest in the other methods too.", "In ωB97M-V the lowest dissociative attachment here is e⁻ + Ir(C5Me5)(CO) → Ir(C5Me5)⁻ + CO, at 1.89 eV. Another is lower in PBE0-D3(BJ), r²SCAN-D4 and B2GP-PLYP-D3(BJ)."]}, "structures": [{"species": "Ir(C5Me5)(CO)", "spin": "triplet", "⟨S²⟩_in_ωB97M-V": 2.01, "spins_relaxed": ["singlet", "triplet"], "electronic_energies_of_other_low_spins_over_this_one_eV": {"singlet": {"ωB97M-V": 0.1, "PBE0-D3(BJ)": 0.09, "r²SCAN-D4": 0.11, "B2GP-PLYP-D3(BJ)": 0.05, "note": "This is a mixture of spins (⟨S²⟩ is 0.57 in ωB97M-V), so the pure singlet's gap may differ much."}}, "in_ωB97X-D3(BJ)": {"parts": [{"part": "Ir", "count": 1, "Hirshfeld_charge_e": 0.0, "Hirshfeld_spin": 1.31}, {"part": "C5Me5", "count": 1, "distances_Å": {"Ir–C": [2.228, 2.239, 2.242, 2.244, 2.244]}, "Hirshfeld_charge_e": 0.1, "Hirshfeld_spin": 0.45}, {"part": "CO", "count": 1, "distances_Å": {"Ir–C": 1.863}, "Hirshfeld_charge_e": -0.1, "Hirshfeld_spin": 0.24}], "angles_degrees": {"C–Ir–C5Me5": [140]}, "zero_point_energy_eV": 6.307, "atoms_Å": "Ir 0.000 0.000 0.000; C 2.593 -1.173 1.762; C 1.975 -0.979 0.410; C 1.111 -1.913 -0.266; C 0.709 -3.269 0.239; C 0.814 -1.374 -1.570; C 0.014 -2.054 -2.640; C 1.474 -0.103 -1.688; C 1.480 0.778 -2.902; C 2.191 0.142 -0.463; C 3.075 1.320 -0.181; H 3.565 -1.688 1.674; H 2.765 -0.209 2.263; H 1.947 -1.779 2.413; H 1.450 -4.033 -0.052; H -0.266 -3.573 -0.168; H 0.628 -3.279 1.335; H -0.767 -2.695 -2.207; H -0.478 -1.322 -3.295; H 0.664 -2.689 -3.266; H 0.547 0.673 -3.473; H 1.584 1.836 -2.625; H 2.319 0.518 -3.570; H 3.103 1.548 0.894; H 4.109 1.123 -0.514; H 2.719 2.220 -0.702; C -0.802 1.679 0.083; O -1.225 2.753 0.080"}}, {"species": "Ir(C5Me5)(CO)⁺", "spin": "doublet", "⟨S²⟩_in_ωB97M-V": 0.76, "spins_relaxed": ["doublet", "quartet"], "starts_relaxed": {"by the learned potential": 28, "by DFT": 3}, "in_ωB97X-D3(BJ)": {"parts": [{"part": "Ir", "count": 1, "Hirshfeld_charge_e": 0.28, "Hirshfeld_spin": 0.54}, {"part": "C5Me5", "count": 1, "distances_Å": {"Ir–C": [2.123, 2.123, 2.221, 2.242, 2.242]}, "Hirshfeld_charge_e": 0.63, "Hirshfeld_spin": 0.32}, {"part": "CO", "count": 1, "distances_Å": {"Ir–C": 1.915}, "Hirshfeld_charge_e": 0.08, "Hirshfeld_spin": 0.14}], "angles_degrees": {"C–Ir–C5Me5": [135]}, "zero_point_energy_eV": 6.315, "atoms_Å": "Ir 0.000 0.000 0.000; C 2.598 -1.213 1.770; C 1.958 -1.002 0.436; C 1.086 -1.920 -0.252; C 0.637 -3.248 0.281; C 0.780 -1.406 -1.563; C 0.002 -2.103 -2.633; C 1.341 -0.084 -1.644; C 1.337 0.811 -2.841; C 2.080 0.169 -0.391; C 2.941 1.361 -0.120; H 3.571 -1.716 1.637; H 2.779 -0.261 2.287; H 1.982 -1.849 2.420; H 1.368 -4.026 0.005; H -0.336 -3.543 -0.135; H 0.558 -3.239 1.377; H -0.749 -2.785 -2.211; H -0.509 -1.389 -3.291; H 0.687 -2.705 -3.254; H 0.431 0.671 -3.445; H 1.405 1.869 -2.555; H 2.210 0.576 -3.473; H 3.025 1.560 0.956; H 3.953 1.176 -0.515; H 2.549 2.262 -0.611; C -0.618 1.813 0.005; O -0.913 2.909 -0.036"}}, {"species": "Ir(C5Me5)(CO)⁻", "spin": "doublet", "⟨S²⟩_in_ωB97M-V": 0.76, "spins_relaxed": ["doublet", "quartet"], "starts_relaxed": {"by the learned potential": 24, "by DFT": 3}, "in_ωB97X-D3(BJ)": {"parts": [{"part": "Ir", "count": 1, "Hirshfeld_charge_e": -0.11, "Hirshfeld_spin": 0.66}, {"part": "C5Me5", "count": 1, "distances_Å": {"Ir–C": [2.231, 2.233, 2.294, 2.307, 2.307]}, "Hirshfeld_charge_e": -0.49, "Hirshfeld_spin": 0.18}, {"part": "CO", "count": 1, "distances_Å": {"Ir–C": 1.804}, "Hirshfeld_charge_e": -0.4, "Hirshfeld_spin": 0.17}], "angles_degrees": {"C–Ir–C5Me5": [154]}, "zero_point_energy_eV": 6.248, "atoms_Å": "Ir 0.000 0.000 0.000; C 2.635 -1.331 1.778; C 1.975 -1.104 0.448; C 1.086 -2.007 -0.229; C 0.612 -3.327 0.313; C 0.812 -1.505 -1.548; C 0.063 -2.221 -2.636; C 1.472 -0.236 -1.663; C 1.526 0.620 -2.896; C 2.190 0.014 -0.428; C 3.113 1.170 -0.169; H 3.597 -1.873 1.678; H 2.839 -0.377 2.287; H 1.989 -1.920 2.447; H 1.313 -4.146 0.063; H -0.374 -3.593 -0.098; H 0.512 -3.293 1.408; H -0.732 -2.858 -2.219; H -0.422 -1.507 -3.319; H 0.727 -2.870 -3.241; H 0.595 0.532 -3.476; H 1.646 1.681 -2.635; H 2.368 0.335 -3.557; H 3.142 1.416 0.903; H 4.147 0.953 -0.499; H 2.772 2.072 -0.699; C -0.970 1.495 0.282; O -1.598 2.485 0.462"}}], "notes_on_the_results": {"doubts": ["ωB97M-V lies 0.40 eV outside the other functionals' range for e⁻ + Ir(C5Me5)(CO) → Ir(CO)⁻ + C5Me5⁺ + e⁻ (and over 0.3 eV for 1 more threshold), so the main value is unsure. In smaller compounds of transition metals where it did so, CCSD(T) usually lay towards the others.", "The singlet of Ir(C5Me5)(CO) lies too close to its triplet to be sure of its spin.", "The methods disagree on the spin of Ir(C5Me5): the singlet is lower in B2GP-PLYP-D3(BJ), by up to 0.15 eV. The relaxed Ir(C5Me5) is taken as the triplet in every method."]}, "run_times": ["ωB97X-D3(BJ) relaxations of a neutral species, with its vibrations, and its single points in four functionals and with spin–orbit coupling, and its ions at that structure, its Hartree–Fock orbitals and its dipole in small fields, in PySCF, 2 runs (26 to 28 atoms): 3,045 to 4,342 s each on 16 vCPUs (AMD EPYC, Intel Xeon).", "search over the ions' shapes, conformers and spins, with the learned potential OrbMol-v2, 4 runs (3 to 28 atoms): 16 to 233 s each on 4 vCPUs (AMD EPYC).", "ωB97X-D3(BJ) relaxations of a cation, with its vibrations, and its single points in four functionals and with spin–orbit coupling, in PySCF, 2 runs (26 to 28 atoms): 1,542 to 4,124 s each on 16 vCPUs (AMD EPYC, Intel Xeon).", "ωB97X-D3(BJ) relaxations of an anion, with its vibrations, and its single points in four functionals and with spin–orbit coupling, in PySCF, 2 runs (26 to 28 atoms): 4,550 to 4,948 s each on 16 vCPUs (AMD EPYC).", "search over shapes, conformers and spins, with the learned potential OrbMol-v2 (3 atoms): 11 s on 4 vCPUs (Intel Xeon).", "ωB97X-D3(BJ) relaxations of a neutral species, with its vibrations, and its single points in four functionals and with spin–orbit coupling, and its ions at that structure, its Hartree–Fock orbitals and its dipole in small fields, in PySCF, 2 runs (2 to 3 atoms): 21 to 468 s each on 4 vCPUs (AMD EPYC).", "ωB97X-D3(BJ) relaxations of a cation, with its vibrations, and its single points in four functionals and with spin–orbit coupling, in PySCF, 2 runs (2 to 3 atoms): 26 to 334 s each on 4 vCPUs (AMD EPYC).", "ωB97X-D3(BJ) relaxations of an anion, with its vibrations, and its single points in four functionals and with spin–orbit coupling, in PySCF (3 atoms): 484 s on 4 vCPUs (AMD EPYC).", "ωB97X-D3(BJ) relaxations of a neutral species, with its vibrations, and its single points in four functionals and with spin–orbit coupling, and its ions at that structure, its Hartree–Fock orbitals and its dipole in small fields, in PySCF (25 atoms): 2,127 s on 8 vCPUs (AMD EPYC).", "ωB97X-D3(BJ) relaxations of a cation, with its vibrations, and its single points in four functionals and with spin–orbit coupling, in PySCF (25 atoms): 1,708 s on 8 vCPUs (AMD EPYC).", "ωB97X-D3(BJ) relaxations of an anion, with its vibrations, and its single points in four functionals and with spin–orbit coupling, in PySCF (25 atoms): 1,566 s on 8 vCPUs (AMD EPYC).", "ωB97X-D3(BJ) relaxations of an anion, in PySCF (2 atoms): 14 s on 4 vCPUs (AMD EPYC)."]}